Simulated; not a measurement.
{"formula": "HgC2NH8Br3", "space_group": "P2_1/m", "property": "band gap", "method": {"name": "HSE06, without phonons or spin–orbit coupling, but for the values that name the coupling", "program": "dft", "known_error": ""}, "notes": ["HSE06's band edges were sought on its k-mesh, at points where the ground state's bands lie at or near their edges, and where its own levels pointed to a narrower gap. So a place that symmetry doesn't fix is usually taken from those bands, and is only rough.", "The change that spin–orbit coupling makes to the gap is from HSE06 made self-consistent with it.", "Coordinates of k are in the reciprocal axes of the conventional cell."], "values": {"band_gap_eV": 3.83, "gap_type": "indirect", "valence_top_at": "near k = (0, 0.4, 0.5)", "conduction_bottom_at": "Γ", "least_direct_gap_eV": 3.89, "least_direct_gap_at": "Γ", "band_gap_with_spin_orbit_eV": 3.77, "gap_type_with_spin_orbit": "indirect, but nearly direct", "least_direct_gap_with_spin_orbit_eV": 3.8}, "structure": {"cell": {"a": 6.727, "b": 6.365, "c": 10.047, "beta": 96.15}, "sites": [["N", "2e", 0.0887, 0.25, 0.2091], ["H", "2e", 0.2215, 0.25, 0.1672], ["H", "2e", 0.9657, 0.25, 0.5305], ["H", "4f", 0.0114, 0.1178, 0.1743], ["H", "4f", 0.1573, 0.6108, 0.6065], ["H", "4f", 0.2169, 0.1112, 0.3858], ["Hg", "2e", 0.4357, 0.25, 0.8633], ["C", "2e", 0.1267, 0.25, 0.3585], ["C", "2e", 0.9328, 0.25, 0.4217], ["Br", "2e", 0.0341, 0.25, 0.8686], ["Br", "2e", 0.5164, 0.25, 0.6276], ["Br", "2e", 0.5647, 0.25, 0.1145]], "relaxed_in": "r²SCAN+rVV10", "starting_structure": "a calculated one from the Materials Project"}, "ground_state": {"method": "r²SCAN+rVV10", "program": "dft", "energy_above_hull_meV_per_atom": 30, "band_gap_eV": 3.02, "band_gap_with_spin_orbit_eV": 2.98, "magnetic_order": "none"}, "run_times": {"this_property": ["HSE06 single point with band energies (30 atoms, 18 k-points, bands at 7 k-points): 37 s on 16 vCPUs (Intel Xeon).", "HSE06 single point with band energies (30 atoms, 12 k-points, bands at 2 k-points): 14 s on 16 vCPUs (AMD EPYC).", "HSE06+SOC single point with band energies (30 atoms, 12 k-points, bands at 2 k-points): 44 s on 32 vCPUs (AMD EPYC).", "Together these used 37 vCPU-minutes."]}}